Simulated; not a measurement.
{"formula": "In2SnTe", "space_group": "I-42d", "property": "electronic permittivity and Born charges", "method": {"name": "HSE06 perturbation theory, with the ions held, on the structure from r²SCAN+rVV10", "program": "dft", "known_error": "In our tests of HSE06 on 19 crystals without moments, the electronic permittivity was typically 2% from the measured one, and at worst 35% too low."}, "notes": ["The structure's stability wasn't tested in HSE06.", "The remaining notes are on the crystal's structure and ground state.", "With spin–orbit coupling a gap in r²SCAN+rVV10 is usually too narrow, so it needn't be nearer the real one than the gap without."], "caution": "Some of these results are doubtful; see the notes after them.", "structure": {"cell": {"a": 6.566, "c": 13.314}, "sites": [["In", "8d", 0.2298, 0.25, 0.125], ["Sn", "4a", 0, 0, 0], ["Te", "4b", 0, 0, 0.5]], "relaxed_in": "r²SCAN+rVV10", "starting_structure": "a calculated one from the Alexandria database"}, "values": {"electronic_permittivity": null, "refractive_index": null, "principal_refractive_indices": null, "birefringence": null, "reflectance_below_the_gap": null, "electronic_polarisability_Å3_per_formula_unit": null, "electronic_permittivity_tensor": null, "born_charges_e": null}, "ground_state": {"method": "r²SCAN+rVV10", "program": "dft", "energy_above_hull_meV_per_atom": 21, "magnetic_order": "none"}, "notes_on_the_results": {"notes": ["The numbers that follow are only as calculated, and are too unsure to count as results. The response to a field didn't converge with the k-points of our usual mesh, and no finer one was run.", "Electronic permittivity ε∞, with the ions held: 12.71 in the plane of a and b and 13.60 along c, with a mean of 13.01. Well below the gap and above the vibrations, the mean gives a refractive index of 3.607, and the birefringence is 0.123, with the higher index for a field along c.", "Born charges in e, as means over directions: In +2.15 (principal values +1.82, +2.18 and +2.46), Sn −0.69 (principal values −0.79, −0.79 and −0.49), Te −3.62.", "Where the gap without exact exchange is narrow or closed, as it is here, HSE06's electronic permittivity can be far off.", "Spin–orbit coupling closes the gap in r²SCAN+rVV10, so these values, which leave it out, may be far off.", "The remaining notes are on the crystal's structure and ground state.", "In r²SCAN+rVV10, a gap as narrow as this crystal's is often half the real one, or less."]}, "run_times": {"this_property": ["HSE06 single point (8 atoms, 32 k-points): 39 s on 16 vCPUs (Intel Xeon).", "HSE06 DFPT permittivity and Born charges with their ground state (8 atoms, 32 k-points): 16 min on 16 vCPUs (AMD EPYC).", "Together these used 4.4 vCPU-hours."]}}